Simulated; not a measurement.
{"formula": "SrRh2Zn", "space_group": "R-3m", "property": "plasma frequency and Fermi velocity", "method": {"name": "r²SCAN", "program": "The DFT code and BoltzTraP2 26.3.1", "known_error": "In our tests on 28 metals, its plasma frequencies missed the measured ones by 13% in the median and were mostly too high, most of all in the magnets Fe and FeSn, at 1.7 and 2.6 times the measured."}, "notes": ["BoltzTraP2 interpolated the bands from 264 irreducible k-points. The sums over the Fermi surface are at 300 K, without spin–orbit coupling. The plasma frequency is Drude's, unscreened. All electrons are taken to have one mean free path λ, which isn't calculated. Correlations that make electrons heavier are left out."], "structure": {"cell": {"a": 4.404, "c": 15.841}, "sites": [["Sr", "3a", 0, 0, 0], ["Rh", "6c", 0, 0, 0.1799], ["Zn", "3b", 0, 0, 0.5]], "relaxed_in": "r²SCAN", "starting_structure": "a calculated one from the Alexandria database"}, "values": {"plasma_frequency_eV": 2.57, "rms_fermi_velocity_1e5_m_per_s": 2.95, "resistivity_times_mean_free_path_1e-16_ohm_m2": 24.3, "lowest_plasma_frequency_eV": 1.26, "highest_plasma_frequency_eV": 3.03, "resistivity_times_mean_free_path_along_best_axis_1e-16_ohm_m2": 17.0, "resistivity_times_mean_free_path_along_worst_axis_1e-16_ohm_m2": 178}, "ground_state": {"method": "r²SCAN", "program": "dft", "energy_above_hull_meV_per_atom": 47, "magnetic_order": "none"}, "notes_on_the_results": {"notes": ["The plasma frequency is 3.03 eV in the ab plane and 1.26 along c, with a root mean square of 2.57. On their own k-mesh, these sums have 0.65 states per eV and atom at the Fermi level.", "The resistivity times λ is 17.0 × 10⁻¹⁶ Ω m² in the ab plane and 178 along c, with a harmonic mean of 24.3."]}, "run_times": {"this_property": ["r²SCAN single point with band energies, 3 runs (4 atoms, 675 k-points): from 14 s (bands at 101 k-points) to 19 s (bands at 320 k-points) on 4 vCPUs (AMD EPYC), summing to 48 s.", "BoltzTraP2, band interpolation and Boltzmann transport, 2 runs (4 atoms, 3 bands): 5 s (264 irreducible k-points) and 6 s (101 irreducible k-points) on 4 vCPUs (Intel Xeon).", "Together these used 3.9 vCPU-minutes."]}}